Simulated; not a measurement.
{"formula": "NdRuSi3", "space_group": "I4mm", "property": "electric field gradients and quadrupole couplings", "method": {"name": "r²SCAN", "program": "our DFT code", "known_error": "In our tests on 74 crystals, 83 quadrupole couplings of various elements lay typically 10% from the measured ones, and within 25% four times in five, though small ones can be far off."}, "notes": ["The gradients are for atoms at rest. Vzz is the tensor's principal value of largest size. A coupling is the size of eQVzz/h, for the isotope's tabulated quadrupole moment Q (Stone, IAEA, INDC(NDS)-0833, 2021). A site's number counts its element's sites in the structure's order.", "In our tests on five metals of lanthanides with 4f in the core, each relaxed in both codes, our DFT code's and VASP's gradients at atoms other than the lanthanide and Pt differed by up to a quarter, and small ones and their asymmetries by more.", "Any hyperfine field from the 4f moments of Nd is left out.", "The remaining notes are on the crystal's structure and ground state.", "Nd is calculated as trivalent, with its 4f electrons held in the core, so their moment and levels are left out. Its PAW file is pslibrary's, regenerated with an added f projector that was set by agreement with VASP."], "caution": "Some of these results are doubtful; see the notes after them.", "structure": {"cell": {"a": 4.214, "c": 9.935}, "sites": [["Nd", "2a", 0, 0, 0], ["Ru", "2a", 0, 0, 0.3427], ["Si", "2a", 0, 0, 0.5784], ["Si", "4b", 0, 0.5, 0.2376]], "relaxed_in": "r²SCAN", "starting_structure": "a calculated one from the Materials Project"}, "values": {"sites": {"Nd": {"Vzz_1e21_V_per_m2": null}, "Ru": {"Vzz_1e21_V_per_m2": -2.36, "asymmetry": 0.0, "Vzz_axis": "along c (towards a neighbouring Si)", "isotope": "101Ru", "quadrupole_coupling_size_MHz": 26.3, "highest_NQR_line_MHz": 7.88}, "Si1": {"Vzz_1e21_V_per_m2": -3.92, "asymmetry": 0.0}, "Si2": {"Vzz_1e21_V_per_m2": 6.67, "asymmetry": 0.27}}}, "ground_state": {"method": "r²SCAN", "program": "our DFT code", "energy_above_hull_meV_per_atom": 14, "magnetic_order_without_4f_moments": "none"}, "notes_on_the_results": {"notes": ["In 10²¹ V/m², Vzz comes out as +2.52 (asymmetry 0.00) at Nd. That isn't given as a value, since the 4f electrons are frozen as a round shell, which leaves out their own gradient.", "At Ru, a coarser mesh of k-points changes the gradient by 8%.", "By Löwdin's projections, Ru's d orbitals hold 7.63 electrons, and dxy + dx²−y² − (dxz + dyz)/2 − dz² is −0.02, with z along the axis of Vzz. These counts move charge from anions to cations, so they compare only between sites with like neighbours, and to about 0.03 electron. A positive imbalance makes Vzz more positive, but uneven p orbitals, which aren't counted, often outweigh it.", "At Si1 and Si2, a coarser mesh of k-points may change the gradient by up to a quarter, or by 0.04 × 10²¹ V/m² where it is small."]}, "run_times": {"this_property": ["Our DFT code, r²SCAN single point with electric field gradients, 2 runs (5 atoms): 19 s (2,025 k-points) and 33 s (4,500 k-points) on 4 vCPUs (AMD EPYC).", "Our DFT code, r²SCAN single point (5 atoms, 972 k-points): 16 s on 4 vCPUs (AMD EPYC).", "Together these used 4.5 vCPU-minutes."]}}